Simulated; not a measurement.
{"formula": "C10H12ClNO3S", "space_group": "P-1", "property": "relaxed structure and formation energy", "method": {"name": "r²SCAN+rVV10", "program": "dft", "known_error": "On molecular and organic crystals with hydrogen in our tests, none with a Hubbard U, it put 14 formation energies 0.1 eV per atom below their measured enthalpies, and made volumes 5% too small, on average. Its competing phases and elements may have used any of our builds. Put on one zero, their energies agreed within 0.13 meV per atom in nine of ten, but about one magnetic run in fifty ended in another state."}, "notes": ["The hull is built from a list of measured and predicted phases of these elements, in the same method. Most of those were relaxed by a learned potential and then loosely by DFT, which in a few left the potential's cell as it was.", "The formation energy leaves out zero-point energy, which matters with so much hydrogen, and in our tests those of compounds rich in N–H bonds lay 0.06 to 0.19 eV per atom below their measured enthalpies.", "The cohesive energy is relative to free atoms, and not to free molecules.", "An organic compound can lie far above the hull and still keep, since its bonds change only over high barriers.", "The groups are judged by their atoms' distances, and leave out bonds to metals.", "A label such as C1 counts that element's sites, in the structure's order.", "The formation energy is relative to graphite, H₂ molecules, O₂ molecules, N₂ molecules, orthorhombic S₈ and Cl₂ molecules.", "Our list of phases has no other structure of this formula, so none was compared.", "In a crystal of molecules, the gap in r²SCAN+rVV10 was typically 35 to 45% narrower than by G₀W₀ in our tests."], "values": {"formation_energy_eV_per_atom": -0.272, "energy_above_hull_meV_per_atom": 245, "cohesive_energy_eV_per_atom": 4.66, "band_gap_eV": 4.0, "gap_is_direct": false, "least_direct_gap_eV": 4.04, "density_g_per_cm3": 1.55, "volume_Å3_per_atom": 10.02, "magnetic_order": "none", "covalent_groups_of_non_metals_per_formula_unit": {"C10H12ClNO3S": 1}, "dimensions_of_bonding": 0, "is_polar": false, "nearest_neighbours_Å": {"H–N": 1.02, "C–H": 1.08, "C–O": 1.21, "C–C": 1.39, "O–S": 1.43, "C–Cl": 1.73}, "neighbours": {"C1, C4, C5 and C7": "1 H at 1.08 Å and 2 C at 1.39 to 1.40 Å (C–C–C 120 to 121°)", "C2": "2 C at 1.39 and 1.40 Å (120° apart) and 1 Cl at 1.73 Å", "C3": "2 C at 1.40 Å (120° apart) and 1 S at 1.76 Å", "C6 and C9": "3 H at 1.09 Å and 1 C at 1.52 to 1.54 Å", "C8": "1 O at 1.21 Å, 1 N at 1.39 Å and 1 C at 1.51 Å", "C10": "1 H at 1.10 Å and 3 C (1 at 1.51, 1 at 1.52 and 1 at 1.54 Å)", "H1, H2, H3, H4, H5, H6, H7, H8, H9, H10 and H12": "1 C at 1.08 to 1.10 Å", "H11": "1 N at 1.02 Å, facing 1 O at 1.91 Å (N–H···O 169°)", "O1": "1 C at 1.21 Å", "O2 and O3": "1 S at 1.43 to 1.44 Å", "N": "1 H at 1.02 Å, 1 C at 1.39 Å and 1 S at 1.65 Å (C–N–S 125°)", "S": "2 O at 1.43 and 1.44 Å (119° apart), 1 N at 1.65 Å and 1 C at 1.76 Å", "Cl": "1 C at 1.73 Å"}, "lowest_mixture_of_other_formulas": [{"formula": "C", "share_of_atoms": 0.339}, {"formula": "H2O", "space_group": "R-3", "share_of_atoms": 0.321, "formation_energy_eV_per_atom": -1.067, "structure_is_from": "the Materials Project"}, {"formula": "NH4Cl", "space_group": "P-43m", "share_of_atoms": 0.214, "formation_energy_eV_per_atom": -0.706, "structure_is_from": "the Materials Project"}, {"formula": "CH4", "space_group": "I-43m", "share_of_atoms": 0.089, "formation_energy_eV_per_atom": -0.258, "structure_is_from": "the Materials Project"}, {"formula": "S", "share_of_atoms": 0.036}], "energy_above_that_mixture_meV_per_atom": 245}, "structure": {"cell": {"a": 8.127, "b": 8.633, "c": 8.852, "alpha": 92.37, "beta": 103.71, "gamma": 110.18}, "sites": [["C", "2i", -0.0077, 0.0208, 0.2145], ["C", "2i", 0.0279, 0.2242, 0.4279], ["C", "2i", 0.1041, 0.1553, 0.3295], ["C", "2i", 0.1584, 0.8423, 0.5895], ["C", "2i", 0.1936, 0.0451, 0.8023], ["C", "2i", 0.2118, 0.6887, 0.2008], ["C", "2i", 0.2682, 0.9764, 0.7042], ["C", "2i", 0.2933, 0.4499, 0.1335], ["C", "2i", 0.3148, 0.6704, 0.955], ["C", "2i", 0.336, 0.6331, 0.1232], ["H", "2i", 0.0519, 0.9692, 0.1381], ["H", "2i", 0.0717, 0.6391, 0.1276], ["H", "2i", 0.217, 0.7882, 0.514], ["H", "2i", 0.1733, 0.6121, 0.886], ["H", "2i", 0.277, 0.1483, 0.8936], ["H", "2i", 0.2141, 0.6472, 0.3157], ["H", "2i", 0.2573, 0.8243, 0.216], ["H", "2i", 0.3562, 0.8046, 0.9534], ["H", "2i", 0.4133, 0.0244, 0.7167], ["H", "2i", 0.3986, 0.6264, 0.8978], ["H", "2i", 0.4446, 0.5208, 0.3673], ["H", "2i", 0.4771, 0.698, 0.1926], ["O", "2i", 0.196, 0.3367, 0.0297], ["O", "2i", 0.3686, 0.1295, 0.2281], ["O", "2i", 0.4482, 0.2704, 0.4986], ["N", "2i", 0.3749, 0.4213, 0.2813], ["S", "2i", 0.3376, 0.2351, 0.3383], ["Cl", "2i", 0.1579, 0.3933, 0.571]], "relaxed_in": "r²SCAN+rVV10", "before_relaxation": {"source": "a measured one from the Crystallography Open Database", "space_group": "P-1", "cell": {"a": 8.365, "b": 8.719, "c": 9.143, "alpha": 92.74, "beta": 104.22, "gamma": 108.75}, "sites": [["C", "2i", 0.0044, 0.0318, 0.2192], ["C", "2i", 0.0382, 0.2307, 0.425], ["C", "2i", 0.1113, 0.165, 0.3282], ["C", "2i", 0.1391, 0.8366, 0.5881], ["C", "2i", 0.1725, 0.0347, 0.7926], ["C", "2i", 0.2332, 0.7058, 0.1911], ["C", "2i", 0.2436, 0.9688, 0.6967], ["C", "2i", 0.2893, 0.4518, 0.1352], ["C", "2i", 0.3111, 0.6514, 0.9499], ["C", "2i", 0.3377, 0.6303, 0.1165], ["H", "2i", 0.0523, 0.9872, 0.1538], ["H", "2i", 0.11, 0.6503, 0.1444], ["H", "2i", 0.1882, 0.7924, 0.5234], ["H", "2i", 0.1899, 0.5965, 0.8954], ["H", "2i", 0.2436, 0.1243, 0.8656], ["H", "2i", 0.2599, 0.6958, 0.2977], ["H", "2i", 0.2632, 0.8194, 0.1785], ["H", "2i", 0.3434, 0.7657, 0.9401], ["H", "2i", 0.363, 0.0137, 0.7051], ["H", "2i", 0.3832, 0.6053, 0.9085], ["H", "2i", 0.422, 0.505, 0.35], ["H", "2i", 0.4625, 0.6848, 0.1694], ["O", "2i", 0.1911, 0.339, 0.039], ["O", "2i", 0.3665, 0.1399, 0.2291], ["O", "2i", 0.4429, 0.278, 0.4901], ["N", "2i", 0.3666, 0.4247, 0.2799], ["S", "2i", 0.3361, 0.2439, 0.3353], ["Cl", "2i", 0.1627, 0.3981, 0.5629]]}}, "measured": ["Measured at an unlisted temperature: a = 8.365 Å, b = 8.719 Å, c = 9.143 Å, α = 92.74°, β = 104.22° and γ = 108.75° (Shakuntala et al., Acta Crystallographica E, 2011; COD 2229360). The relaxed volume is 7.4% smaller. In the measured cell, the relaxed fractional coordinates put every atom but H within 0.24 Å of its measured place, and every H within 0.54 Å. A measured place of H is often rough, above all where it was found with X-rays, which hardly see H and put it too near the atom that it is bonded to."], "notes_on_the_results": {"notes": ["DFT reaches this structure both by itself and after a learned potential has taken the relaxation's first steps. No distortion of lower symmetry was looked for, except any that an order of spins or orbitals brings, so the crystal may be unstable against one.", "Its volume ends 7% smaller than in the measured structure from which it began. The calculation leaves out thermal and zero-point expansion.", "The strongest bonds, judged by their lengths, form separate C₁₀H₁₂O₃NSCl groups, and the shortest contact between those is H–O at 1.91 Å. Between atoms other than H it is O–N at 2.92 Å.", "No moments survive from a start with parallel spins.", "The band gap is indirect, from a point near k = (0.43, −0.35, 0) to the zone-boundary point k = (0, 0.5, 0). The least direct gap lies at the zone-boundary point k = (0, 0.5, 0). Here k is in the reciprocal axes of the conventional cell."]}, "run_times": {"relaxation_and_ground_state": ["The learned potential PET-MAD, first guess at the structure, which DFT may not use (56 atoms): 27 s on 4 vCPUs (AMD EPYC).", "r²SCAN+rVV10 single point, 2 runs (56 atoms, 18 k-points, spin-polarised): 14 to 16 s each on 16 vCPUs (AMD EPYC).", "r²SCAN+rVV10 relaxation, 3 runs (56 atoms): from 24 s (80 k-points, 2 steps) to 35 s (18 k-points, 13 steps) on 16 vCPUs (AMD EPYC), summing to 84 s.", "r²SCAN+rVV10 single point with band energies, 2 runs (56 atoms, 18 k-points): 14 s (bands at 22 k-points) and 25 s (bands at 100 k-points) on 16 vCPUs (AMD EPYC).", "Together these used 43 vCPU-minutes."]}}